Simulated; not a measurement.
{"material": "amorphous Al₀.₇Zr₀.₃O₁.₄₁N₀.₁₆ on GaN", "family": "amorphous insulators on GaN and silicon carbide", "design": {"channel": "GaN", "host": "Al", "guest": "Zr", "share": 0.3, "nitrogen": 0.1}, "what": "one cell of amorphous Al₀.₇Zr₀.₃O₁.₄₁N₀.₁₆", "formula": "Al31Zr13N7O62", "method": "Quenched from the melt with the learned potential PET-MAD, which also gave the vibrations, and relaxed with its cell in r²SCAN (our DFT code). The gap with vibrations is from one snapshot, so its difference from the gap at rest is noisy. A gap is at Γ. It passes over one filled level for every 20 anions, and up to as many empty ones that are spread over fewer than ten atoms. The optical permittivity is from r²SCAN in VASP.", "check_against_measurements": {"summary": "Barriers for holes were compared with 18 photoemission values from three groups, mostly of simple oxides on GaN. A change of insulator within one group's values was 0.63 eV off, against 1.03 eV for predicting no change, but among the metal oxides alone it was hardly better than predicting no change. Barriers for electrons failed the same check (1.6 eV off, no better than no change), and oxynitrides, the interface's own dipole and the other properties are unchecked.", "properties": {"barrier for holes": {"bar": "missed, with an error in a change of 0.63 eV, where 0.5 was allowed and predicting no change gives 1.03", "least_change_taken_as_resolved": "0.65 eV"}}, "failed": {"barrier for electrons": "an error in a change of 1.63 eV, against a bar of 0.50 and 1.60 for predicting no change"}}, "known_limit": "Against 12 measured cases on GaN and SiC, ten of this method's conduction edges were within about 0.8 eV, as often high as low. MgO's was about 3 eV too low, and that of an oxide of Al and Ti 1.5 eV too high. So a change in the barrier for electrons between insulators was no better than predicting none.", "caveats": ["By our own rule, a cell is partly crystallised if its cations' strongest Bragg peak is over half a perfect crystal's. Glassy ones have 0.15 to 0.4 of it, and some lie between.", "The hybrid's gaps of these glasses can miss those of real films by about 2 eV either way. Silica's is 9.9 eV against a measured 8.9 (Afanas'ev and Stesmans, 2000), and MgO's barriers on GaN are 2.3 eV for holes and 0.1 for electrons, against a measured 1.2 and 2.8 (Supardan and colleagues, 2019)."], "quench_ps": 13.8, "partly_crystallised": false, "density_g_cm3": 3.648, "optical_permittivity_zz": 3.308, "gap_ev": {"r2scan": 3.943, "hse06": 4.697, "dielectric_dependent_pbe0": 5.908, "dielectric_dependent_pbe0_with_vibrations": 5.991}, "cations": {"Al": {"anions_around": 4.419, "median_bond_angstrom": 1.807}, "Zr": {"anions_around": 6.308, "median_bond_angstrom": 2.15}}, "largest_force_left_ev_angstrom": 0.041, "structure_from_learned_potential": {"lattice_angstrom": [[11.242, 0.0, 0.0], [0.0, 11.242, 0.0], [0.0, 0.0, 11.242]], "sites_fractional": [["O", 0.7679, 0.379, 0.414], ["O", 0.0364, 0.103, 0.2247], ["O", 0.1183, 0.6139, 0.5946], ["O", 0.0749, 0.4512, 0.8137], ["Al", 0.1619, 0.5885, 0.068], ["Al", 0.7887, 0.8407, 0.8873], ["Al", 0.7383, 0.8976, 0.1626], ["Al", 0.6608, 0.8602, 0.6775], ["O", 0.4159, 0.1572, 0.2667], ["O", 0.617, 0.1287, 0.4179], ["N", 0.9657, 0.315, 0.2537], ["Al", 0.583, 0.6989, 0.2665], ["Zr", 0.3097, 0.0223, 0.3316], ["O", 0.1427, 0.0079, 0.4055], ["O", 0.4972, 0.7246, 0.1384], ["Zr", 0.983, 0.6608, 0.4559], ["Al", 0.2762, 0.9653, 0.9983], ["O", 0.4021, 0.4431, 0.4426], ["O", 0.1076, 0.8638, 0.2055], ["Al", 0.2011, 0.747, 0.2563], ["O", 0.7217, 0.7565, 0.2288], ["Al", 0.6175, 0.2301, 0.9781], ["O", 0.8934, 0.9263, 0.1689], ["Al", 0.9001, 0.1641, 0.2947], ["O", 0.2665, 0.57, 0.95], ["O", 0.9071, 0.9544, 0.9071], ["Al", 0.6028, 0.1577, 0.2536], ["O", 0.5469, 0.1547, 0.092], ["O", 0.2992, 0.3479, 0.8734], ["O", 0.8968, 0.0445, 0.4001], ["O", 0.2322, 0.3535, 0.3163], ["N", 0.6492, 0.5098, 0.5985], ["O", 0.6841, 0.8691, 0.0131], ["Al", 0.321, 0.4166, 0.017], ["O", 0.7627, 0.1931, 0.2215], ["O", 0.886, 0.5945, 0.6271], ["N", 0.9046, 0.47, 0.0102], ["O", 0.7182, 0.9571, 0.7958], ["O", 0.6676, 0.3622, 0.0394], ["Al", 0.5983, 0.7403, 0.0202], ["Al", 0.6604, 0.4199, 0.3012], ["Al", 0.5667, 0.3994, 0.7337], ["O", 0.2878, 0.0296, 0.144], ["Zr", 0.8403, 0.314, 0.0869], ["O", 0.1485, 0.4331, 0.0696], ["O", 0.1295, 0.9667, 0.9375], ["O", 0.2968, 0.6714, 0.7472], ["O", 0.5927, 0.557, 0.3334], ["Al", 0.7273, 0.3674, 0.5633], ["O", 0.143, 0.6455, 0.3657], ["Zr", 0.5162, 0.582, 0.5015], ["Al", 0.3897, 0.1483, 0.1049], ["Zr", 0.4977, 0.1336, 0.5721], ["O", 0.7807, 0.4534, 0.2079], ["O", 0.4587, 0.4921, 0.0305], ["O", 0.4942, 0.6983, 0.9105], ["O", 0.2722, 0.643, 0.1622], ["Al", 0.4546, 0.6655, 0.7646], ["Al", 0.2557, 0.228, 0.6026], ["O", 0.3078, 0.8179, 0.0006], ["Zr", 0.0443, 0.0312, 0.7767], ["Al", 0.8989, 0.437, 0.3365], ["O", 0.3093, 0.834, 0.3228], ["Al", 0.6078, 0.4912, 0.9784], ["O", 0.661, 0.4952, 0.8253], ["N", 0.1984, 0.3872, 0.6086], ["O", 0.3382, 0.2009, 0.466], ["Zr", 0.2542, 0.4846, 0.7632], ["O", 0.1557, 0.1082, 0.6406], ["N", 0.0074, 0.9243, 0.6357], ["O", 0.969, 0.8319, 0.4073], ["Al", 0.3924, 0.3025, 0.3478], ["Al", 0.0366, 0.3996, 0.956], ["O", 0.5317, 0.7587, 0.4065], ["O", 0.0136, 0.4602, 0.4556], ["Al", 0.1432, 0.9722, 0.5568], ["O", 0.6089, 0.283, 0.627], ["N", 0.3778, 0.1808, 0.6939], ["O", 0.5481, 0.3172, 0.2912], ["O", 0.4414, 0.5035, 0.7254], ["Al", 0.3836, 0.8168, 0.4599], ["Al", 0.3853, 0.2142, 0.8446], ["Zr", 0.9971, 0.4468, 0.6414], ["Al", 0.8083, 0.0728, 0.8524], ["Al", 0.8975, 0.9294, 0.5153], ["Al", 0.7412, 0.5923, 0.7097], ["O", 0.0412, 0.6762, 0.0957], ["O", 0.8601, 0.3479, 0.6409], ["O", 0.3599, 0.0971, 0.9466], ["Zr", 0.6178, 0.9481, 0.4256], ["Al", 0.0156, 0.9567, 0.3005], ["O", 0.5301, 0.284, 0.8594], ["O", 0.9169, 0.1415, 0.7676], ["Al", 0.3749, 0.6806, 0.0345], ["O", 0.6399, 0.9867, 0.2457], ["N", 0.4372, 0.9733, 0.45], ["O", 0.8775, 0.7483, 0.9818], ["O", 0.2537, 0.8591, 0.5693], ["Al", 0.2348, 0.7137, 0.6139], ["Zr", 0.2189, 0.4851, 0.4452], ["O", 0.6863, 0.6131, 0.0363], ["O", 0.5352, 0.7394, 0.6523], ["O", 0.7374, 0.7402, 0.7698], ["Zr", 0.1198, 0.2611, 0.1759], ["O", 0.7538, 0.8691, 0.5397], ["O", 0.7596, 0.1728, 0.9576], ["Zr", 0.0096, 0.8599, 0.0451], ["Zr", 0.8579, 0.6078, 0.111], ["O", 0.0168, 0.2551, 0.0169], ["O", 0.3076, 0.2823, 0.1002], ["O", 0.5841, 0.9872, 0.6181], ["O", 0.9086, 0.5961, 0.3092], ["O", 0.3417, 0.6596, 0.5075]]}, "structure_after_r2scan": {"lattice_angstrom": [[11.351, -0.146, 0.083], [-0.146, 11.107, 0.037], [0.083, 0.037, 11.239]], "sites_fractional": [["O", 0.7688, 0.3809, 0.4138], ["O", 0.034, 0.1021, 0.2246], ["O", 0.1162, 0.612, 0.5958], ["O", 0.0775, 0.4477, 0.8128], ["Al", 0.1631, 0.5896, 0.0656], ["Al", 0.7908, 0.8422, 0.8859], ["Al", 0.7387, 0.8975, 0.1628], ["Al", 0.66, 0.8608, 0.6794], ["O", 0.4176, 0.1578, 0.2669], ["O", 0.6161, 0.1293, 0.4178], ["N", 0.9663, 0.3153, 0.2528], ["Al", 0.5826, 0.6984, 0.267], ["Zr", 0.3082, 0.0253, 0.3354], ["O", 0.1395, 0.0076, 0.4055], ["O", 0.4984, 0.7221, 0.1394], ["Zr", 0.9836, 0.6586, 0.4576], ["Al", 0.2733, 0.969, 0.0015], ["O", 0.4021, 0.4447, 0.4419], ["O", 0.1035, 0.8619, 0.2061], ["Al", 0.1993, 0.7487, 0.2552], ["O", 0.7216, 0.7529, 0.2256], ["Al", 0.6176, 0.2267, 0.9766], ["O", 0.8924, 0.9259, 0.17], ["Al", 0.8991, 0.1631, 0.2943], ["O", 0.2733, 0.5713, 0.9525], ["O", 0.9077, 0.9595, 0.9073], ["Al", 0.6024, 0.1567, 0.254], ["O", 0.5458, 0.1517, 0.0929], ["O", 0.2988, 0.3459, 0.8748], ["O", 0.8947, 0.0441, 0.4011], ["O", 0.2339, 0.3537, 0.3165], ["N", 0.6504, 0.5114, 0.5974], ["O", 0.6873, 0.8691, 0.0126], ["Al", 0.3229, 0.4186, 0.0163], ["O", 0.7628, 0.1901, 0.2223], ["O", 0.887, 0.5936, 0.6279], ["N", 0.905, 0.4684, 0.0079], ["O", 0.7233, 0.9597, 0.7926], ["O", 0.6693, 0.3589, 0.0402], ["Al", 0.6001, 0.7377, 0.0198], ["Al", 0.6633, 0.4225, 0.3035], ["Al", 0.567, 0.3993, 0.7325], ["O", 0.2795, 0.0358, 0.1471], ["Zr", 0.839, 0.311, 0.0862], ["O", 0.1467, 0.4322, 0.067], ["O", 0.1303, 0.9661, 0.9371], ["O", 0.2977, 0.6684, 0.7464], ["O", 0.5953, 0.558, 0.338], ["Al", 0.7282, 0.3688, 0.5631], ["O", 0.1438, 0.647, 0.3679], ["Zr", 0.5171, 0.583, 0.5054], ["Al", 0.389, 0.1512, 0.1067], ["Zr", 0.4962, 0.1328, 0.5723], ["O", 0.782, 0.453, 0.2067], ["O", 0.463, 0.4872, 0.0276], ["O", 0.4932, 0.7036, 0.9114], ["O", 0.27, 0.6433, 0.163], ["Al", 0.4539, 0.6654, 0.767], ["Al", 0.257, 0.2277, 0.6004], ["O", 0.3088, 0.8225, 0.006], ["Zr", 0.0445, 0.0326, 0.7763], ["Al", 0.9012, 0.4366, 0.3355], ["O", 0.3086, 0.8363, 0.3202], ["Al", 0.6102, 0.4864, 0.9776], ["O", 0.6628, 0.4932, 0.824], ["N", 0.1988, 0.3863, 0.6067], ["O", 0.3376, 0.1992, 0.464], ["Zr", 0.2555, 0.4792, 0.761], ["O", 0.1587, 0.1051, 0.64], ["N", 0.001, 0.9248, 0.6372], ["O", 0.9661, 0.8315, 0.4101], ["Al", 0.3938, 0.305, 0.3467], ["Al", 0.0359, 0.3975, 0.9554], ["O", 0.5289, 0.7604, 0.4046], ["O", 0.0126, 0.4581, 0.4562], ["Al", 0.1383, 0.9688, 0.5562], ["O", 0.6091, 0.2825, 0.627], ["N", 0.3782, 0.1887, 0.6922], ["O", 0.5504, 0.3183, 0.2926], ["O", 0.4431, 0.5025, 0.7254], ["Al", 0.3803, 0.8158, 0.4564], ["Al", 0.3863, 0.2154, 0.8443], ["Zr", 0.9974, 0.4452, 0.6426], ["Al", 0.8124, 0.0769, 0.8501], ["Al", 0.8936, 0.9287, 0.5167], ["Al", 0.743, 0.5923, 0.7091], ["O", 0.0427, 0.6757, 0.0885], ["O", 0.8567, 0.3483, 0.6425], ["O", 0.3609, 0.0986, 0.9486], ["Zr", 0.6158, 0.9476, 0.4285], ["Al", 0.0135, 0.9557, 0.3014], ["O", 0.5314, 0.2832, 0.8599], ["O", 0.9247, 0.1486, 0.7686], ["Al", 0.3753, 0.6862, 0.0364], ["O", 0.6391, 0.9829, 0.2476], ["N", 0.4356, 0.974, 0.4517], ["O", 0.8793, 0.7497, 0.9791], ["O", 0.2474, 0.8579, 0.5673], ["Al", 0.2338, 0.7115, 0.6154], ["Zr", 0.2196, 0.4854, 0.4425], ["O", 0.6875, 0.6117, 0.0333], ["O", 0.5365, 0.7392, 0.6536], ["O", 0.7377, 0.7406, 0.7698], ["Zr", 0.1186, 0.2598, 0.1734], ["O", 0.749, 0.8693, 0.5396], ["O", 0.7588, 0.1726, 0.9557], ["Zr", 0.0087, 0.862, 0.0452], ["Zr", 0.8585, 0.6069, 0.1084], ["O", 0.0142, 0.2513, 0.0167], ["O", 0.308, 0.2848, 0.1029], ["O", 0.5816, 0.9875, 0.6206], ["O", 0.9124, 0.597, 0.3082], ["O", 0.3409, 0.6598, 0.5085]]}, "run_times": ["r²SCAN and HSE06 on the channel's crystal in our DFT code (4 atoms): 11 s on 16 vCPUs (Intel Xeon).", "melt, quench and vibrations of the glass with PET-MAD, 6 runs (113 atoms): 2,261 to 6,283 s each on 4 vCPUs (AMD EPYC).", "r²SCAN relaxation of the glass in our DFT code, 6 runs (113 atoms): 131 to 214 s each on 16 vCPUs (AMD EPYC, Intel Xeon).", "levels of the glass in our DFT code, once with HSE06 and twice with dielectric-dependent PBE0, 6 runs (113 atoms): 205 to 274 s each on 16 vCPUs (Intel Xeon).", "melt and quench of the insulator on the channel with PET-MAD, 10 runs (295 atoms): 807 to 1,757 s each on 16 vCPUs (AMD EPYC, Intel Xeon).", "r²SCAN relaxation of the stack in our DFT code, 10 runs (385 atoms): 275 to 1,203 s each on 16 vCPUs (AMD EPYC, Intel Xeon)."]}